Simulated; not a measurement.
{"formula": "Y12Al7Ge", "space_group": "I4/mcm", "property": "magnetic moments under pressure", "method": {"name": "r²SCAN, from cells of slightly less and more volume with the shape and atoms relaxed, at 0 K", "program": "dft", "known_error": "In our tests of r²SCAN on three strongly magnetic metals, the net moment's fall with pressure was within 12% of the measured one in two of them, but three times too small in YFe₂, and in 29 crystals whose d ln m/d ln V was 1 or more, another meta-GGA found no magnetic order in half, and typically differed by a factor of two in the rest."}, "caution": "The crystal's structure or ground state is in some doubt; see the notes after the results.", "structure": {"cell": {"a": 11.744, "c": 15.236}, "sites": [["Y", "8g", 0, 0.5, 0.1478], ["Y", "8h", 0.1702, 0.6702, 0], ["Y", "32m", 0.0646, 0.201, 0.1365], ["Al", "4c", 0, 0, 0], ["Al", "8h", 0.3819, 0.8819, 0], ["Al", "16l", 0.179, 0.679, 0.2028], ["Ge", "4a", 0, 0, 0.25]], "relaxed_in": "r²SCAN", "starting_structure": "a guess, made by putting other elements into another crystal's structure, and relaxing or resizing it with learned potentials"}, "values": {"log_moment_slope_with_log_volume": 1.0, "hydrostatic_bulk_modulus_GPa": 61.6}, "ground_state": {"method": "r²SCAN", "program": "dft", "energy_above_hull_meV_per_atom": 0, "magnetic_order": "ferromagnetic", "kind_of_order_is_decided_in_this_method": false}, "notes_on_the_results": {"notes": ["With 2% less and more volume (steps of 0.02 in ln V), and the shape and atoms relaxed, in the same magnetic order, the pressure changes by +1.28 and −1.19 GPa, which is a bulk modulus of 61.6 GPa. Each 1% of volume changes a by 0.34% and c by 0.32%.", "The integral of the spin density's size, which is 0.08 μB per atom, changes by −2.05% when squeezed and by +1.96% when stretched, so d ln m/d ln V is 1.00. The net moment changes by −0.013 and +0.012 μB per formula unit.", "The remaining notes are on the crystal's structure and ground state.", "The magnetic order is undecided, since a rougher run with opposed spins, which are slight within the atomic spheres, ended near or below parallel spins and wasn't followed up. DFT often gives a metal weak moments that the real one lacks, so this one's may not be real."]}, "run_times": {"this_property": ["r²SCAN relaxation in a fixed cell, 5 runs (40 atoms, 5×5×5 k-mesh, spin-polarised): from 2.5 min (3 steps) to 9.3 min (5 steps) on 16 vCPUs (Intel Xeon), summing to 22 min."]}}